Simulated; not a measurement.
{"formula": "Sr3Ti2VO8", "space_group": "P-3m1", "property": "refractive index and optical absorption", "method": {"name": "r²SCAN+U by independent particles, moved to HSE06's gap, without excitons, local fields, phonons or spin–orbit coupling", "program": "dft", "known_error": "We have no test on magnets, and in our tests on 54 other crystals with direct gaps over 1.2 eV, it missed the refractive index measured below the gap by 3% on average."}, "notes": ["In a magnet one shift for all transitions is crude, and those within an ion's own shell, which colour many such crystals, are missing.", "HSE06 can hold up moments and open a false gap in a compound that is really a metal, as many with one d electron or a mixed valence are.", "The onsets share the error of HSE06's gap. In our tests on seven magnetic oxides of Ti or V, HSE06's gap was 0.9 to 2.2 eV wider than the measured one.", "The remaining notes are on the crystal's structure and ground state.", "In our tests on oxides, the gap in r²SCAN with a U missed measured ones by 0.5 eV on average, and was about as often too wide as too narrow.", "r²SCAN+U can choose the wrong magnetic order, or give one to a crystal that really has none."], "caution": "Some of these results are doubtful; see the notes after them.", "structure": {"cell": {"a": 5.649, "c": 7.18}, "sites": [["Sr", "1a", 0, 0, 0], ["Sr", "2d", "1/3", "2/3", 0.3624], ["Ti", "2d", "1/3", "2/3", 0.7946], ["V", "1b", 0, 0, 0.5], ["O", "2d", "1/3", "2/3", 0.0425], ["O", "6i", 0.1656, 0.8344, 0.6847]], "relaxed_in": "r²SCAN+U (U = 1.4 eV on Ti and 1 eV on V)", "starting_structure": "a calculated one from the Alexandria database"}, "values": {"refractive_index_at_long_wavelengths": 2.07, "electronic_permittivity": 4.3, "refractive_index_at_589_nm": 2.22, "refractive_index_at_589_nm_by_polarisation": {"across c": 2.21, "along c": 2.25}, "birefringence_at_long_wavelengths": 0.078, "birefringence_at_589_nm": 0.047, "abbe_number": null, "onset_of_direct_absorption_at_1_per_μm_eV": 2.74, "onset_above_band_gap_eV": 0.42, "onset_of_direct_absorption_at_10_per_μm_eV": 2.85, "direct_absorption_at_589_nm_per_μm": 0, "efficiency_of_an_ideal_solar_cell_0.5_μm_thick_by_direct_absorption_percent": 7.1}, "ground_state": {"method": "r²SCAN+U", "program": "dft", "energy_above_hull_meV_per_atom": 92, "magnetic_order": "antiferromagnetic"}, "notes_on_the_results": {"notes": ["Every transition is moved up by 0.63 eV, which makes the least direct gap 2.56 eV, as in HSE06. The band gap in HSE06 is 2.32 eV, and without phonons nothing is absorbed between the two.", "The transition across r²SCAN+U's least direct gap is forbidden or nearly so: its Kane energy 2|p|²/m is under 0.01 eV. No transition at that point up to 3.0 eV higher has a mean Kane energy of 1 eV.", "The polarisations' onsets lie close together: their spread, from where one reaches 1 per μm to where all do, is 0.06 eV.", "Up to 10 eV, the mean ε₂, smoothed by 0.1 eV, has peaks of 4.3 at 3.0 eV, 5.5 at 7.2 eV and 6.5 at 8.8 eV.", "The mean index rises by 0.2267 from 656 to 486 nm, for an Abbe number of 5.4, which doesn't count, since the crystal absorbs at or near those wavelengths.", "Sunlight (AM1.5G) offers 8.6 mA/cm² above the band gap of 2.32 eV, of which a film 500 nm thick on a mirror, with no reflection at its front, absorbs 3.9 by direct transitions. With only the radiative loss of a perfect absorber with that gap, a film's efficiency would be 7.1%.", "The order of its spins splits polarisations that the given structure makes alike, so the spread of the onsets is unsure, and the birefringence may owe something to that order.", "The remaining notes are on the crystal's structure and ground state.", "The lowest calculated mixture of competing phases rests on the fitted energy of V, with which that metal's compounds are usually off by 0.1 eV for each of its atoms, and seldom by over 0.3. Alloys and other metal-rich compounds of V are left out in r²SCAN+U, and one of them might lower the mixture."]}, "run_times": {"this_property": ["HSE06 single point with band energies (28 atoms, 30 k-points, bands at 5 k-points, spin-polarised): 1.8 min on 16 vCPUs (AMD EPYC).", "r²SCAN+U single point with independent-particle optics (28 atoms, 144 k-points, 260 bands, k·p interpolation between the k-points, spin-polarised): 2.6 min on 16 vCPUs (AMD EPYC).", "r²SCAN+U single point with independent-particle optics (28 atoms, 144 k-points, 1 k-point for the optics, 100 empty bands, spin-polarised): 59 s on 16 vCPUs (AMD EPYC).", "Together these used 85 vCPU-minutes."]}}